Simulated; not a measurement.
{"series": "on hydroxylated monoclinic HfO₂(-111), with 2.3 terminal OH and 2.3 bridging OH per nm²: TaL₅ binds at O–H and loses L as HL", "what_changes": "the ligand L", "about": "These values are gathered from the members' own records, and the series may have further members that aren't given here. A pair of members is compared in the methods that have both. The methods disagree on it if two put it in opposite orders, each by more than any stated margin, and it's otherwise too close to tell if one is within that margin. Signs are counted likewise. A percentage is null where the mean size is within the margin. Agreement between methods doesn't show that they're right.", "quantities": [{"quantity": "the barrier from the lowest earlier minimum on the surface to the saddle, in eV"}, {"quantity": "the largest rise on the whole way from the reactants to the products, any desorption included, in eV", "methods_and_checks": ["Plane-wave PAW DFT on slabs in the DFT code, with no zero-point terms. A learned potential proposed the structures, r²SCAN+rVV10 converged them, and any other method is a single point on those. This sort of step missed our check against measurements. Against 4 measured apparent activation energies, of silanes with silica's OH and of water with Al–CH₃, with zero-point terms added, r²SCAN+rVV10 was off by 0.27 eV on average (31% of their mean size), and too low in 2. On the same structures the error was 0.26 eV (30%) in HSE06-D3(BJ), 0.28 eV (33%) in rev-vdW-DF2, 0.48 eV (56%) in RPBE. Of 5 differences over 0.3 eV between those cases, r²SCAN+rVV10 had the right sign in 3, and was off by 0.45 eV (55%) on average. One reference was measured in supercritical CO₂, and one is our slope through two measured rates. No barrier of a metal precursor, or on a nitride, was checked. As a rough test of energies, one molecule's ligand exchanges in r²SCAN+rVV10 released this share of a whole cycle's measured heat, which includes the film's condensation: 72% for Al₂O₃. RPBE has no dispersion term, so can put a state that dispersion binds, as it does a large adsorbed molecule, far too high. The methods' agreement is therefore also counted without it."], "members": [{"member": "Cl", "note": "Its own record lists a doubt. Its largest rise ends at a product far above its lowest.", "r²SCAN+rVV10": 1.81, "HSE06-D3(BJ)": 1.92, "rev-vdW-DF2": 1.64, "RPBE": 1.24, "ωB97M-V": 1.81}, {"member": "NMe₂", "note": "Its own record lists a doubt. Its largest rise ends at a product far above its lowest.", "r²SCAN+rVV10": 0.88, "HSE06-D3(BJ)": 0.81, "rev-vdW-DF2": 0.74, "RPBE": 1.39, "ωB97M-V": 0.92}], "agreement": {"margin": 0.03, "all methods but RPBE": {"on_each_member's_sign": {"agree": 2, "disagree": 0}, "on_each_pair's_order": {"agree": 1, "disagree": 0}}, "all methods": {"on_each_member's_sign": {"agree": 2, "disagree": 0}, "on_each_pair's_order": {"agree": 0, "disagree": 1}}, "HSE06-D3(BJ) against r²SCAN+rVV10": {"on_each_member's_sign": {"agree": 2, "disagree": 0}, "on_each_pair's_order": {"agree": 1, "disagree": 0}, "mean_difference": 0.02, "mean_absolute_difference_as_percent_of_the_mean_size": 6.7, "mean_absolute_difference_in_changes_between_members_as_percent_of_their_mean_size": 19.4}, "rev-vdW-DF2 against r²SCAN+rVV10": {"on_each_member's_sign": {"agree": 2, "disagree": 0}, "on_each_pair's_order": {"agree": 1, "disagree": 0}, "mean_difference": -0.155, "mean_absolute_difference_as_percent_of_the_mean_size": 11.5, "mean_absolute_difference_in_changes_between_members_as_percent_of_their_mean_size": 3.2}, "ωB97M-V against r²SCAN+rVV10": {"on_each_member's_sign": {"agree": 2, "disagree": 0}, "on_each_pair's_order": {"agree": 1, "disagree": 0}, "mean_difference": 0.02, "mean_absolute_difference_as_percent_of_the_mean_size": 1.5, "mean_absolute_difference_in_changes_between_members_as_percent_of_their_mean_size": 4.3}, "RPBE against r²SCAN+rVV10": {"on_each_member's_sign": {"agree": 2, "disagree": 0}, "on_each_pair's_order": {"agree": 0, "disagree": 1}, "mean_difference": -0.03, "mean_absolute_difference_as_percent_of_the_mean_size": 40.1, "mean_absolute_difference_in_changes_between_members_as_percent_of_their_mean_size": 116.1}}}, {"quantity": "the saddle's energy from the gas, in eV"}, {"quantity": "the adsorption energy, in eV", "methods_and_checks": ["Plane-wave PAW DFT on slabs in the DFT code, with no zero-point terms. A learned potential proposed the structures, r²SCAN+rVV10 converged them, and any other method is a single point on those. This sort of step missed our check against measurements. Against 4 measured apparent activation energies, of silanes with silica's OH and of water with Al–CH₃, with zero-point terms added, r²SCAN+rVV10 was off by 0.27 eV on average (31% of their mean size), and too low in 2. On the same structures the error was 0.26 eV (30%) in HSE06-D3(BJ), 0.28 eV (33%) in rev-vdW-DF2, 0.48 eV (56%) in RPBE. Of 5 differences over 0.3 eV between those cases, r²SCAN+rVV10 had the right sign in 3, and was off by 0.45 eV (55%) on average. One reference was measured in supercritical CO₂, and one is our slope through two measured rates. No barrier of a metal precursor, or on a nitride, was checked. As a rough test of energies, one molecule's ligand exchanges in r²SCAN+rVV10 released this share of a whole cycle's measured heat, which includes the film's condensation: 72% for Al₂O₃. RPBE has no dispersion term, so can put a state that dispersion binds, as it does a large adsorbed molecule, far too high. The methods' agreement is therefore also counted without it."], "members": [{"member": "Cl", "note": "Its own record lists a doubt. In its adsorbed state a bond of the surface's own has already changed. Its largest rise ends at a product far above its lowest.", "r²SCAN+rVV10": -3.07, "HSE06-D3(BJ)": -3.38, "rev-vdW-DF2": -2.61, "RPBE": -1.08, "ωB97M-V": -3.26}, {"member": "NMe₂", "note": "Its own record lists a doubt. Its largest rise ends at a product far above its lowest.", "r²SCAN+rVV10": -1.55, "HSE06-D3(BJ)": -1.71, "rev-vdW-DF2": -1.1, "RPBE": 1.22, "ωB97M-V": -1.62}], "agreement": {"margin": 0.03, "all methods but RPBE": {"on_each_member's_sign": {"agree": 2, "disagree": 0}, "on_each_pair's_order": {"agree": 1, "disagree": 0}}, "all methods": {"on_each_member's_sign": {"agree": 1, "disagree": 1}, "on_each_pair's_order": {"agree": 1, "disagree": 0}}, "HSE06-D3(BJ) against r²SCAN+rVV10": {"on_each_member's_sign": {"agree": 2, "disagree": 0}, "on_each_pair's_order": {"agree": 1, "disagree": 0}, "mean_difference": -0.235, "mean_absolute_difference_as_percent_of_the_mean_size": 10.2, "mean_absolute_difference_in_changes_between_members_as_percent_of_their_mean_size": 9.9}, "rev-vdW-DF2 against r²SCAN+rVV10": {"on_each_member's_sign": {"agree": 2, "disagree": 0}, "on_each_pair's_order": {"agree": 1, "disagree": 0}, "mean_difference": 0.455, "mean_absolute_difference_as_percent_of_the_mean_size": 19.7, "mean_absolute_difference_in_changes_between_members_as_percent_of_their_mean_size": 0.7}, "ωB97M-V against r²SCAN+rVV10": {"on_each_member's_sign": {"agree": 2, "disagree": 0}, "on_each_pair's_order": {"agree": 1, "disagree": 0}, "mean_difference": -0.13, "mean_absolute_difference_as_percent_of_the_mean_size": 5.6, "mean_absolute_difference_in_changes_between_members_as_percent_of_their_mean_size": 7.9}, "RPBE against r²SCAN+rVV10": {"on_each_member's_sign": {"agree": 1, "disagree": 1}, "on_each_pair's_order": {"agree": 1, "disagree": 0}, "mean_difference": 2.38, "mean_absolute_difference_as_percent_of_the_mean_size": 103.0, "mean_absolute_difference_in_changes_between_members_as_percent_of_their_mean_size": 51.3}}}]}